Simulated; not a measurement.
{"formula": "Cd2B2O5", "space_group": "P-1", "property": "point defect", "of": {"defect": "C on O's site", "site": ["O", "2i", 0.2713, 0.705, 0.0645]}, "method": {"name": "r²SCAN supercell at one k-point, searched from several starting structures in PBEsol, relaxed in VASP, given its energies by single points in our DFT code, corrected for its size, and set against HSE06's band edges", "program": "VASP 6.6.1 for the supercells' structures, with our DFT code for their energies, our DFT code for the band edges and the permittivity, and pydefect 0.10.1 for the correction", "known_error": "Twenty-four acceptors' levels were 0.26 eV from measured ones on average, and mostly too deep; formation energies were 0.5 eV off for Schottky and Frenkel pairs, nearly all in halides, and a like calculation of neutral oxygen vacancies was 0.8 eV off. All those tests but the oxygen vacancies' had VASP's energies for the supercells, and not our DFT code's. The cells weren't relaxed again in our DFT code, which would usually change the energies only slightly."}, "notes": ["O₂ is taken as no richer than at 1000 K and 1 bar, and all else is at 0 K.", "The remaining notes are on the crystal's structure and ground state.", "The gap in r²SCAN is typically 20 to 30% too narrow, by our tests."], "caution": "Some of these results are doubtful; see the notes after them.", "values": {"host_band_gap_eV": 4.36, "stable_charges": [2, 1, 0, -1, -2], "transition_levels": [{"charges": "+2/+1", "above_valence_band_eV": 1.23, "below_conduction_band_eV": 3.12}, {"charges": "+1/0", "above_valence_band_eV": 1.88, "below_conduction_band_eV": 2.48}, {"charges": "0/-1", "above_valence_band_eV": 2.69, "below_conduction_band_eV": 1.66}, {"charges": "-1/-2", "above_valence_band_eV": 4.03, "below_conduction_band_eV": 0.33}], "formation_energy_with_fermi_level_at_valence_band_top_eV": {"+2": 1.94, "+1": 3.17, "0": 5.05, "-1": 7.74, "-2": 11.77}, "formation_energy_with_fermi_level_in_mid_gap_eV": 5.05, "growth_for_these_energies": {"favours_the_defect": "most", "chemical_potentials_from_elements_at_0_K_eV": {"C": 0.0, "O": -2.68}, "in_equilibrium_with": ["elemental C", "elemental Cd", "solid CdB₄O₇ from the Materials Project"]}, "unpaired_electrons": {"+2": 0, "+1": 1, "0": 2, "-1": 1, "-2": 0}}, "structure": {"cell": {"a": 3.45, "b": 6.372, "c": 9.965, "alpha": 105.72, "beta": 90.78, "gamma": 91.82}, "sites": [["Cd", "2i", 0.2257, 0.3473, 0.0924], ["Cd", "2i", 0.2495, 0.7764, 0.6255], ["B", "2i", 0.3227, 0.8745, 0.1813], ["B", "2i", 0.3284, 0.3274, 0.656], ["O", "2i", 0.2007, 0.0802, 0.1981], ["O", "2i", 0.2569, 0.2922, 0.5177], ["O", "2i", 0.2713, 0.705, 0.0645], ["O", "2i", 0.2737, 0.524, 0.7495], ["O", "2i", 0.4767, 0.1527, 0.6999]], "relaxed_in": "r²SCAN", "starting_structure": "a measured one from the Crystallography Open Database"}, "ground_state": {"method": "r²SCAN", "program": "our DFT code", "energy_above_hull_meV_per_atom": 0, "magnetic_order": "none"}, "notes_on_the_results": {"notes": ["Charges from +2 to −2 were calculated, in a supercell of 90 atoms whose images lie 9.5 Å apart. There, at one mean-value k-point, away from Γ, VASP relaxed 18 defect structures with PBEsol, and then, with r²SCAN, the best at each charge that the defect held. A relaxation stops, often at its first step in the second functional, once it is predicted to gain under 4 meV more in the first or 8 meV in the second, and that gain is counted. One that runs out of steps may have up to 50 meV left. The size correction (after Kumagai and Oba) uses a static permittivity of 7.3 to 11.0 by axis. Of three sites it is on the one that is lowest at a charge of −2, by 0.22 and 0.40 eV in PBEsol. Its other charges were started only there, and on another site its levels may differ. Of the five sites that O has, only three were calculated.", "Aligned by the mean electrostatic potential, HSE06's valence-band top lies 0.82 eV below r²SCAN's, and its conduction-band bottom 0.38 eV above r²SCAN's, whose gap is 3.16 eV with the supercell's settings. Unless it is said below, a deep level stays put while those edges move, so its depth changes by that edge's shift.", "The formation energies and levels are from single points in our DFT code with r²SCAN, at the same k-point, on the structures that VASP relaxed: the perfect cell's and the defect's at charges of +2, +1, 0, −1 and −2, and also as the trapped hole distorts it. The elements' energies are our DFT code's too, as the chemical potentials are. The structures, the spins, the orbitals that decide which states count and the relaxation that follows a capture are VASP's. So are r²SCAN's own gap and band edges above.", "At a charge of −2, it has 1 B at 1.47 Å and 3 Cd at 2.11 to 2.19 Å, where O had 1 B at 1.36 Å and 2 Cd at 2.26 to 2.32 Å. At a charge of −1, with one unpaired electron and 56% of the atoms' spin on one C, it has 1 B at 1.48 Å and 2 Cd at 2.19 Å, where O had 1 B at 1.36 Å and 2 Cd at 2.26 to 2.32 Å. At a charge of 0, with two unpaired electrons and 59% of the atoms' spin on one C, it has 1 B at 1.53 Å and 2 Cd at 2.22 to 2.35 Å, where O had 1 B at 1.36 Å and 2 Cd at 2.26 to 2.32 Å. At a charge of +1, with one unpaired electron and 75% of the atoms' spin on one C and one O, it has 1 B at 1.46 Å, 1 O at 1.55 Å and 1 Cd at 2.21 Å, where O had 1 B at 1.36 Å and 1 Cd at 2.26 Å, and lies 0.5 Å off the site. At a charge of +2, it has 1 O at 1.38 Å and 1 B at 1.49 Å, where O had 1 B at 1.36 Å, and lies 0.5 Å off the site, and one O atom has moved 0.8 Å towards the defect's site.", "At a charge of +1 the defect can capture an electron from the conduction-band bottom, which frees 2.48 eV. Its luminescence isn't settled, since with the atoms held the charge of 0 didn't stay on the defect, so these numbers are only for information. The atoms then move, by 5.3 amu^½ Å in mass-weighted distance, and give 2.72 eV to phonons, which is more than that, so it gives off no light. Of that relaxation, 0.25 eV is the correction for the cell's size, mostly for the ions' polarisation beyond it. The motion and its forces are only those within the cell. By the forces that set off that motion, the phonons' mean energy is 5 meV, and so the Huang–Rhys factor is 525. The two states' parabolas cross 0.01 eV up, which is the classical barrier to capture without light. Any error in HSE06's gap passes into these energies.", "The level (−1/−2) lies inside r²SCAN's own conduction band, and would leave the gap if it moved with that edge to HSE06's. Each charge's spin was chosen at a k-point that splits degenerate levels, and in PBEsol unless another came close there, so a higher one may be the true one. Only the nearest neighbours are listed, so longer bonds may be left out. HSE06 often makes so wide a gap too narrow, by a few tenths of an eV or, in the widest, by over 2 eV, so levels may lie further from one edge or both than is given, and one just inside the true gap may be missed. The edges' error also passes into the formation energies of charged states, and of those with a shallow or localised carrier."]}, "run_times": {"this_property": ["Our DFT code, r²SCAN single point (18 atoms, 48 k-points): 14 s on 4 vCPUs (Intel Xeon 6975P-C).", "Our DFT code, HSE06 single point with band energies (18 atoms, 30 k-points, bands at 1 k-point): 91 s on 16 vCPUs (Intel Xeon).", "Our DFT code, r²SCAN single point with band energies (18 atoms, 96 k-points, bands at 4 k-points): 32 s on 4 vCPUs (Intel Xeon 6975P-C).", "Our DFT code, r²SCAN DFPT Γ-point phonons, permittivity and Born charges with their ground state (18 atoms, 48 k-points, further k-points of its own for the field's response): 6 s on one H100 GPU.", "pydefect, finite-size charge corrections, 27 runs: 1 to 4 s each on 4 vCPUs, summing to 60 s.", "Our DFT code, r²SCAN single point, 7 runs (90 atoms, 1 k-point): from 12 s to 57 s (spin-polarised, charged cell) on 4 vCPUs (Intel Xeon), summing to 3.9 min.", "Our DFT code, r²SCAN single point with band energies (18 atoms, 96 k-points, bands at 15 k-points): 23 s on 4 vCPUs (Intel Xeon).", "Its runs, timed or not, include those on the perfect crystal, and any on an element, but not those behind its hull of competing phases."]}}